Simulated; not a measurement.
{"property": "XPS core-level shifts at a defect", "host": "Hf₀.₅Zr₀.₅O₂ in hafnia's polar orthorhombic form, with Hf and Zr in alternate (001) planes", "formula": "HfZrO4", "space_group": "Pc", "defect": "Sr on a site of Hf", "symbol": "Sr_Hf(-2)", "charge": -2, "series": ["Core-level shifts of the host's atoms around a guest on a site of Hf in Hf₀.₅Zr₀.₅O₂ in hafnia's polar orthorhombic form, with Hf and Zr in alternate (001) planes"], "method": "Every value is calculated by DFT, and not measured, in the plane-wave PAW program VASP 6.6.1. The cell has 144 sites, on a lattice from r²SCAN in our DFT code, with one mean-value k-point, a cutoff of 410 eV and the PAW files Hf_sv_GW, O, Sr_sv and Zr_sv. The start is the lowest state of this charge in an earlier search of many sites, shapes and spins, in r²SCAN and HSE06. Its relaxation is in the meta-GGA r²SCAN, as a closed shell. That state's bonds, charges and core levels are used to choose at most three atoms, within 5.5 Å of the defect. On that structure, r²SCAN, the screened hybrid HSE06 and the GGA PBEsol give each one's binding energy as the difference of two total energies (ΔSCF), without and with a whole core hole. Its electron leaves the cell, the valence electrons relax, and the atoms and the other core electrons are held. The hole has no spin, and there is no spin–orbit coupling. Such an energy holds a constant of the PAW file, so only its shift is given, from a reference in the same supercell. Our own code aligns each cell with the perfect one by its far atoms' core levels, and takes out the potential of a charged defect's images, as Kumagai and Oba's point charges (Phys. Rev. B 89, 195205) in the crystal's calculated static permittivity. Bader charges are from critic2, with the smooth valence density summed in the whole density's basins, so they can differ from all-electron ones. The warm-ups start from neutral atoms' density, which in a charged cell draws a harmless warning from VASP's mixer (BRMIX).", "definitions": "A positive shift is to a higher binding energy. It's that between two peaks of one sample, with one Fermi level, in the limit of few defects. A defect that moves the Fermi level also moves all the peaks together, which isn't counted. A charged defect's own potential is counted, with no screening by free carriers or by a nearby defect of the other sign. The initial-state part is from the Kohn–Sham core level in the ground state, and the screening part is the rest, which is negative where the electrons screen the hole better than at the reference. The final state is the one that an SCF with a closed shell reached, and there are no satellites, widths or intensities. Few atoms lie beside a dilute defect, so a shift doesn't show that its peak could be seen. A small v is a vacancy.", "lab_check": "This method missed its lab check, whose mark was a mean miss of 25%. On 36 shifts of a host's atom with one or two known bonds changed, r²SCAN's mean miss was 0.63 eV, or 56% of the measured shifts' mean size (59% in HSE06 and 52% in PBEsol). Of the 34 that were measured at 0.3 eV or more, it gave 33 the right sign and 1 almost no shift, but it gave the smaller shift of Si–H in silicon the wrong sign. All are lines of O, C, Si, Ge or As, so no metal's line was checked, and none was measured at a lone defect in a bulk crystal. They are of the same bond at a surface, at an interface or in a film, where its strain, screening and charge differ. Our shift was too large in 13 of the 14 where our defect was charged (mostly O–H), and too small in 15 of the 22 where it was neutral. On 6 shifts between two forms of a guest, mostly in heavily doped or implanted samples, r²SCAN's mean miss was 2.55 eV (89%), with every sign right. Most of that miss is from two shifts in SiO₂ between forms of opposite charge, which it made about 2.5 times too large.", "known_error": "In our tests in r²SCAN, a cell about twice as large moved 35 shifts at 16 charged defects by a mean 0.02 eV (1.5% of their mean size) and at most 0.08, and 12 shifts at 6 neutral ones by a mean 0.04 eV (6%) and at most 0.15, at a deep defect in silicon. A cutoff of 600 eV with harder PAW files for the light elements moved 20 shifts by a mean 0.01 eV (0.7%). Like atoms' core levels in the perfect cells differ by up to 0.04 eV, and mostly by under 0.01, so a shift of under 0.1 eV means little. Searching 61 defects again, with three times the random moves, found a lower state at 7 of their 183 stable charges (4%).", "notes": ["Sr's own line isn't given, as this defect is the reference for Sr's other forms in this crystal.", "In our tests on a few gas molecules, this PAW file for Hf, with its frozen core, made Hf 4f shifts from the HfO₂ molecule's line about 0.3 eV (19%) larger than all-electron ΔSCF's in PySCF."], "lines": [{"line": "O 1s", "atom": "O2", "which": "the O whose bonds the defect changes most, or one of several such, which is on or near a site of its own, 2.3 Å from the nearest part of the defect", "neighbours_in_r²SCAN": "1 Zr at 1.99 Å, 1 Hf at 2.01 Å and 1 Sr at 2.26 Å", "Bader_charge_in_r²SCAN_e": -1.31, "against": "the line of O on the same kind of site in the perfect crystal", "shift_eV": {"r²SCAN": -0.78, "HSE06": -0.81, "PBEsol": -0.74}, "shift_from_the_mean_line_of_all_its_sites_eV": {"r²SCAN": -1.0, "HSE06": -1.05, "PBEsol": -0.96}, "agreement_between_methods": "The three methods agree on the sign. They span 0.07 eV, or 9% of their mean size.", "parts_in_r²SCAN_eV": {"initial_state": -0.83, "screening": 0.05}, "alignment_and_images_included_in_r²SCAN_eV": -0.32, "reference_sites_in_r²SCAN": [{"share": 0.25, "neighbours": "2 Hf at 2.12 to 2.24 Å and 2 Zr at 2.15 to 2.26 Å", "Bader_charge_e": -1.34, "shift_from_the_mean_eV": 0.21}, {"share": 0.25, "neighbours": "2 Hf at 2.13 to 2.25 Å and 2 Zr at 2.13 to 2.26 Å", "Bader_charge_e": -1.34, "shift_from_the_mean_eV": 0.23}, {"is_this_atom's": true, "share": 0.25, "neighbours": "2 Hf at 2.04 to 2.13 Å and 1 Zr at 2.17 Å", "Bader_charge_e": -1.32, "shift_from_the_mean_eV": -0.22}, {"share": 0.25, "neighbours": "2 Zr at 2.04 to 2.16 Å and 1 Hf at 2.13 Å", "Bader_charge_e": -1.32, "shift_from_the_mean_eV": -0.22}]}, {"line": "Zr 3d", "atom": "Zr17", "which": "of the Zr at and around the defect, the one with the largest initial-state shift, which is on or near a site of its own, 3.7 Å from the nearest part of the defect", "neighbours_in_r²SCAN": "7 O at 1.99 to 2.36 Å", "Bader_charge_in_r²SCAN_e": 2.65, "against": "the line of Zr in the perfect crystal", "shift_eV": {"r²SCAN": -0.5, "HSE06": -0.51, "PBEsol": -0.48}, "agreement_between_methods": "The three methods agree on the sign. They span 0.03 eV, or 6% of their mean size.", "parts_in_r²SCAN_eV": {"initial_state": -0.53, "screening": 0.03}, "alignment_and_images_included_in_r²SCAN_eV": -0.3, "reference_sites_in_r²SCAN": [{"neighbours": "7 O at 2.04 to 2.26 Å", "Bader_charge_e": 2.67}]}, {"line": "Hf 4f", "atom": "Hf18", "which": "of the Hf at and around the defect, the one with the largest initial-state shift, which is on or near a site of its own, 3.8 Å from the nearest part of the defect", "neighbours_in_r²SCAN": "7 O at 1.96 to 2.28 Å", "Bader_charge_in_r²SCAN_e": 2.62, "against": "the line of Hf in the perfect crystal", "shift_eV": {"r²SCAN": -0.43, "HSE06": -0.45, "PBEsol": -0.42}, "agreement_between_methods": "The three methods agree on the sign. They span 0.03 eV, or 7% of their mean size.", "parts_in_r²SCAN_eV": {"initial_state": -0.43, "screening": 0.0}, "alignment_and_images_included_in_r²SCAN_eV": -0.3, "reference_sites_in_r²SCAN": [{"neighbours": "7 O at 2.04 to 2.25 Å", "Bader_charge_e": 2.66}]}], "structure_in_r²SCAN": {"shape": "One Sr lies on a 7-fold site of Hf, with 8 O at 2.26 to 3.09 Å.", "largest_force_eV_per_Å": 0.02, "triplet_above_the_closed_shell_at_this_structure_and_k_point_eV": 4.59, "nearest_and_most_shifted_atoms": {"columns": "atom, x, y and z (Å from the defect's middle), Bader charge (e), and initial-state shift (eV; Hf 4f, O 1s and Zr 3d) from its own site in the perfect crystal, or for one of the defect's own atoms from its reference", "rows": ["Sr1 0.000 0.000 0.000 +1.58 –", "O2 -0.947 1.848 -0.904 -1.31 -0.83", "O3 -1.468 -1.186 1.355 -1.33 -0.70", "O4 1.943 1.065 -0.900 -1.31 -0.70", "O5 0.645 0.955 2.137 -1.30 -0.64", "O6 1.272 -1.579 -1.379 -1.35 -0.75", "O7 -1.650 -1.200 -1.370 -1.33 -0.54", "O8 1.389 -1.523 1.344 -1.33 -0.66", "O9 -2.006 1.611 1.720 -1.34 -0.20", "Zr10 2.368 -0.066 2.541 +2.65 -0.44", "Zr11 2.373 -0.057 -2.572 +2.66 -0.43", "Zr12 -0.262 -2.427 2.521 +2.66 -0.30", "O13 0.593 0.948 -3.330 -1.33 -0.31", "Zr14 -0.252 -2.404 -2.548 +2.66 -0.31", "Hf15 -2.589 -2.438 -0.008 +2.65 -0.35", "Hf16 2.696 -2.387 -0.040 +2.65 -0.39", "Zr17 -0.279 2.650 -2.598 +2.65 -0.53", "Hf18 2.719 2.652 -0.046 +2.62 -0.43"]}, "primitive_cell_Å": ["0.0000 5.0511 0.0000", "-0.0077 0.0000 5.0781", "5.2654 0.0000 -0.0080"], "supercell_matrix": [[-2, 1, -1], [1, -2, -1], [-1, -2, 1]], "nearest_image_Å": 12.5}, "run_times": ["r²SCAN relaxation in VASP, with core levels and a triplet's single point (144 atoms): 1,385 s on 16 vCPUs (AMD EPYC).", "r²SCAN relaxation of the perfect cell in VASP, with core levels (144 atoms): 748 s on 16 vCPUs (AMD EPYC).", "r²SCAN single point in VASP, and its Bader charges in critic2, 2 runs (144 atoms): 196 to 243 s each on 16 vCPUs (AMD EPYC).", "r²SCAN single points without a core hole and with each, in VASP, from a semilocal warm-up, 4 runs (144 atoms): 438 to 1,256 s each on 16 vCPUs (AMD EPYC, Intel Xeon).", "HSE06 single point without a core hole, in VASP, from a semilocal warm-up, 2 runs (144 atoms): 1,276 to 1,634 s each on 16 vCPUs (AMD EPYC).", "HSE06 single point with a core hole, in VASP, from a semilocal warm-up, 9 runs (144 atoms): 953 to 1,563 s each on 16 vCPUs (AMD EPYC, Intel Xeon).", "PBEsol single points without a core hole and with each, in VASP, from a semilocal warm-up, 4 runs (144 atoms): 208 to 969 s each on 16 vCPUs (AMD EPYC).", "PBEsol single point without a core hole, in VASP, from a semilocal warm-up (144 atoms): 122 s on 16 vCPUs (AMD EPYC)."]}